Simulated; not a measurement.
{"material": "A free film of antipolar orthorhombic (Pbca) Hf0.5Zr0.5O2 with (100) faces, 6 layers of cations thick, at its crystal's own lattice, with 2 × (H2O taken up) on each face of the cell", "series": ["A free film of Hf0.5Zr0.5O2 with faces that come from the fluorite cube's {100}, 6 layers of cations thick, at its crystal's own lattice, with 2 × (H2O taken up) on each face of the cell. What changes is the phase and its face.", "A free film of antipolar orthorhombic (Pbca) Hf0.5Zr0.5O2 with (100) faces, 6 layers of cations thick, at its crystal's own lattice, with both faces ended alike. What changes is the ending.", "A free film of a compound in the phase antipolar orthorhombic (Pbca) with (100) faces, 6 layers of cations thick, at its crystal's own lattice, with 2 × (H2O taken up) on each face of the cell. What changes is the compound.", "A free film of antipolar orthorhombic (Pbca) Hf0.5Zr0.5O2 with (100) faces, 6 layers of cations thick, at its crystal's own lattice, with n × (H2O taken up) on each face of the cell. What changes is the number n."], "method": "Plane-wave PAW DFT in VASP 6.6.1, with static nuclei and a 600 eV cutoff, on a neutral periodic film of Zr6Hf6O28H8 with 14 Å of vacuum and a dipole correction. It was cut from the crystal's r²SCAN+rVV10 structure (indexed on a cell of 10.023, 5.238 and 5.063 Å at 90.0°, 90.0° and 90.0°), with a face of 5.063 × 5.238 Å at 90.0°. Hf and Zr fill alternate planes, which cross the film. Energies are on a 2×2 k-mesh that is shifted off Γ. Levels are on a 2×2 one with Γ, which can miss a band's edge, and so are HSE06's energies, as differences from r²SCAN+rVV10's. One-shot HSE06 is HSE06's energy and levels on r²SCAN+rVV10's orbitals, without self-consistency. There is no vibrational energy, substrate or electrode. The learned potential PET-MAD, with an electrostatic term of ours, relaxed 543 arrangements of a face on 1 cut of the crystal, with the inside held, and then 45 whole films. With its steps, r²SCAN+rVV10 relaxed 3 structures, and this is the lowest that keeps the phase. The others ended +0.06 and +0.12 eV from it. No larger cell was searched, and no other phase unless the film fell into it. Every atom was free, with no symmetry. The other functionals' values are single points on that structure and on its crystal's. By our own marks, a film keeps its phase if at most a twentieth of its middle layers' bonds break, as few are new, and as vectors they lie within 0.35 Å of the crystal's on average. A bond that moves by over 1.2 Å counts as broken.", "known_errors": ["r²SCAN+rVV10's adsorption energies of water, with no vibrations, against 10 heats measured on oxides' powders: 39% off on average (our mark is 25%), and 10 are too large in size; the changes between them are 59% off (mark 50%), and 26 of 33 go the right way. This missed our marks.", "r²SCAN+rVV10's adsorption energies of water and ammonia, with no vibrations, against 6 from thermal desorption off single faces of TiO2 and MgO: 24% off on average (our mark is 25%), and 5 are too large in size; the changes between them are 40% off (mark 50%), and 6 of 6 go the right way. This met our marks.", "r²SCAN+rVV10's surface energies with water, against 7 measured on powders: 62% off on average (our mark is 25%), and 0 are too large in size; the changes between them are 92% off (mark 50%), and 13 of 17 go the right way. This missed our marks.", "The crystals' ionisation energies in HSE06, one-shot or self-consistent, against 9 from photoemission on oxides and GaN: 7% off on average (our mark is 10%), and 3 are too large in size; the changes between them are 71% off (mark 50%), and 24 of 27 go the right way. This missed our marks.", "A search with twice the effort, from another seed, found a lower form, by over 0.02 J/m², in 3 of 34 films with an ending or moved ions that keep their phase. The largest gain was 0.09 J/m², or 8% of their mean surface energy.", "The records give the forms so found, but a film with no such start may have missed as much.", "With hydrogen on the faces, the levels depend on which of several nearly tied arrangements is lowest. In 33 of our first 94 watered films with several forms, those within 0.1 eV of each other differed by over 0.5 eV in the vacuum's step, and by up to 1.9 eV, or 30% of an ionisation energy.", "In PBEsol, Quantum ESPRESSO's energies for each area differ from VASP's by 1.1% on average, in 82 of our bare films.", "On average over the 306 of our bare Hf0.5Zr0.5O2 films that had both, one-shot HSE06 differs from self-consistent HSE06 by 0.2% in the energy for each area, +0.05 eV (+0.6%) in the ionisation energy and +0.13 eV (+2.4%) in the gap."], "doubts": ["Some of these results are doubtful; see the notes after them."], "thickness_at_the_crystal's_density_nm": 1.5, "r²SCAN+rVV10_phase": "Of the 40 bonds that its middle has as cut, it has broken 0, and it has made 0 new. As vectors they lie 0.01 Å from the crystal's. The coordination there is 6.9. So it keeps its phase.", "energies": {"about": "The film's energy over that of its crystal and the gases, for the area of its two faces, so it's their mean. The cell takes up 4 H2O, as free molecules at 0 K.", "surface_energy_J_per_m2": {"r²SCAN+rVV10": -0.09, "r²SCAN": -0.139, "PBEsol": -0.152, "LDA": -0.438, "one-shot HSE06": -0.034, "HSE06": -0.039}, "the_compound's_usual_phase": "monoclinic (P2₁/c)", "the_film's_energy_over_that_phase's_crystal_and_the_gases_meV_per_cation": {"r²SCAN+rVV10": -3.3, "r²SCAN": 2.5, "PBEsol": -1.1, "LDA": -94.0, "one-shot HSE06": 45.5, "HSE06": 44.8}, "its_own_crystal's_part_of_that_meV_per_cation": {"r²SCAN+rVV10": 21.6, "r²SCAN": 40.9, "PBEsol": 40.9, "LDA": 26.8, "one-shot HSE06": 54.8, "HSE06": 55.4}, "coverage": "7.54 × (H2O taken up) per nm²", "energy_of_the_change_from_the_bare_film_eV": {"for": "each (H2O taken up)", "r²SCAN+rVV10": -1.924, "r²SCAN": -1.758, "PBEsol": -1.64, "LDA": -2.061, "one-shot HSE06": -1.558, "HSE06": -1.558, "methods_agree_on_the_sign": "yes"}}, "r²SCAN+rVV10_stress": {"about": "The film's stress beyond its crystal's, as the mean of its two faces. It's positive where a face would shrink, and x is along the cell's first axis.", "surface_stress_N_per_m": {"xx": -1.18, "yy": -1.96, "xy": 0.0}}, "levels_eV": {"the_top's_vacuum_over_the_bottom's": {"r²SCAN+rVV10": 0.0, "r²SCAN": 0.0, "PBEsol": 0.0, "LDA": 0.0, "HSE06": 0.0}, "about_the_edges": "Against the vacuum beside each face. The film's own edges are its last filled and first empty levels, wherever in the film they lie. The crystal's edges are those of the bulk, placed by the mean potential at the middle layers' cations, so they leave out surface states and confinement.", "the_film's_own_edges": {"r²SCAN+rVV10": {"top": {"ionisation_energy": 7.23, "electron_affinity": 2.74}, "bottom": {"ionisation_energy": 7.23, "electron_affinity": 2.75}, "gap": 4.48}, "one-shot HSE06": {"top": {"ionisation_energy": 8.08, "electron_affinity": 2.27}, "bottom": {"ionisation_energy": 8.08, "electron_affinity": 2.27}, "gap": 5.81}, "HSE06": {"top": {"ionisation_energy": 8.07, "electron_affinity": 2.39}, "bottom": {"ionisation_energy": 8.07, "electron_affinity": 2.4}, "gap": 5.67}}, "the_crystal's_edges": {"r²SCAN+rVV10": {"top": {"ionisation_energy": 7.34, "electron_affinity": 2.86}, "bottom": {"ionisation_energy": 7.34, "electron_affinity": 2.87}, "gap": 4.48}, "one-shot HSE06": {"top": {"ionisation_energy": 8.1, "electron_affinity": 2.39}, "bottom": {"ionisation_energy": 8.1, "electron_affinity": 2.39}, "gap": 5.71}, "HSE06": {"top": {"ionisation_energy": 8.14, "electron_affinity": 2.52}, "bottom": {"ionisation_energy": 8.14, "electron_affinity": 2.52}, "gap": 5.62}}, "change_in_the_crystal's_ionisation_energy_from_the_bare_film_as_the_faces'_mean": {"r²SCAN+rVV10": -0.5, "one-shot HSE06": -0.5, "HSE06": -0.45, "methods_agree_on_the_sign": "yes"}}, "r²SCAN+rVV10_structure": {"about": "Coordinations are Hoppe's effective ones, with their weighted bond lengths. An anion's charge is Bader's, with its hydrogens'. A face's anions are those down to 1.2 Å under its outer layer of cations.", "space_group_within_0.05_A": "P2_1", "its_cut_leaves_two_like_faces": true, "the_crystal": {"coordination": 6.9, "bond_A": 2.141, "bader_charge_e": 2.67, "anions": ["8 O on 3 cations at 2.11 Å, -1.33 e", "8 O on 4 cations at 2.18 Å, -1.34 e"]}, "layers_of_cations_from_the_top": {"coordination": [6.8, 6.8, 6.9, 6.9, 6.8, 6.8], "bond_A": [2.128, 2.142, 2.141, 2.141, 2.142, 2.128], "bader_charge_e": [2.68, 2.67, 2.67, 2.67, 2.67, 2.68]}, "spacings_between_them_A": [2.311, 2.697, 2.315, 2.697, 2.311], "their_changes_from_the_crystal's_percent": [-0.1, -0.1, 0.1, -0.1, -0.1], "each_face's_anions_and_any_foreign_ones_inside": {"top": ["2 O on 4 cations at 2.17 Å, -1.34 e", "2 OH on 1 cation at 2.00 Å, -0.66 e", "2 OH on 2 cations at 2.16 Å, -0.68 e"], "bottom": ["2 O on 4 cations at 2.17 Å, -1.34 e", "2 OH on 1 cation at 2.00 Å, -0.66 e", "2 OH on 2 cations at 2.16 Å, -0.68 e"]}, "cell_A": [[5.063, 0.0, 0.0], [0.0, 5.238, 0.0], [0.0, 0.0, 30.5]], "fractional_positions": {"H": "0.5309 0.8087 0.7700; 0.0383 0.6965 0.7698; 0.1672 0.0942 0.7615; 0.6665 0.4251 0.7604; 0.8356 0.9250 0.2396; 0.3352 0.5945 0.2385; 0.4637 0.1963 0.2302; 0.9714 0.3083 0.2300", "O": "0.7034 0.8797 0.7624; 0.2078 0.6244 0.7613; 0.1406 0.1234 0.7307; 0.6382 0.3847 0.7300; 0.9980 0.7359 0.6717; 0.4947 0.7640 0.6716; 0.4993 0.2423 0.6572; 0.0027 0.2570 0.6571; 0.8718 0.8791 0.5959; 0.3691 0.6292 0.5950; 0.3706 0.1293 0.5694; 0.8728 0.3790 0.5685; 0.0052 0.7605 0.5075; 0.5016 0.7377 0.5074; 0.0004 0.2377 0.4926; 0.4968 0.2605 0.4925; 0.6291 0.8789 0.4315; 0.1314 0.6291 0.4306; 0.1330 0.1290 0.4050; 0.6301 0.3789 0.4041; 0.4993 0.7568 0.3429; 0.0027 0.7421 0.3428; 0.0074 0.2638 0.3284; 0.5041 0.2357 0.3282; 0.8638 0.8845 0.2700; 0.3616 0.6233 0.2693; 0.2942 0.1240 0.2386; 0.7988 0.3793 0.2376", "Zr": "0.7525 0.0270 0.7025; 0.7452 0.5310 0.6262; 0.7467 0.0327 0.5381; 0.7552 0.5327 0.4619; 0.7568 0.0309 0.3738; 0.7496 0.5268 0.2974", "Hf": "0.2545 0.4727 0.7018; 0.2445 0.9679 0.6265; 0.2464 0.4653 0.5378; 0.2556 0.9653 0.4622; 0.2576 0.4677 0.3735; 0.2475 0.9725 0.2982"}}, "notes_on_the_results": {"doubts": ["The bare film that its change counts from is only metastable, 0.36 J/m² over one that has left the phase, in r²SCAN+rVV10."]}, "run_times": ["a crystal's r²SCAN+rVV10 relaxation in VASP, with steps from PET-MAD, 2 runs (12 to 24 atoms): 255 to 776 s each on 16 vCPUs (AMD EPYC).", "a search of the faces with the learned potential PET-MAD, 5 runs (36 to 48 atoms): 137 to 520 s each on 16 vCPUs (AMD EPYC).", "a film's r²SCAN+rVV10 relaxation in VASP, with steps from PET-MAD, 7 runs (36 to 48 atoms): 458 to 990 s each on 16 vCPUs (AMD EPYC, Intel Xeon).", "relaxations with the learned potential PET-MAD, 7 runs (36 to 48 atoms): 37 to 100 s each on 8 vCPUs (AMD EPYC, Intel Xeon).", "a film's single points in VASP, in r²SCAN+rVV10, r²SCAN, PBEsol and the LDA, with Bader's charges by critic2, 2 runs (36 to 48 atoms): 619 to 780 s each on 16 vCPUs (AMD EPYC).", "a film's one-shot HSE06 single point in VASP, after one in r²SCAN+rVV10, 2 runs (36 to 48 atoms): 341 to 489 s each on 16 vCPUs (AMD EPYC, Intel Xeon).", "a film's HSE06 single point in VASP, after one in r²SCAN+rVV10, 2 runs (36 to 48 atoms): 1,711 to 2,605 s each on 32 vCPUs (Intel Xeon).", "a crystal's single points in VASP, in r²SCAN+rVV10, r²SCAN, PBEsol and the LDA, with Bader's charges by critic2 (24 atoms): 262 s on 8 vCPUs (Intel Xeon).", "a crystal's one-shot HSE06 single point in VASP, after one in r²SCAN+rVV10, 2 runs (24 atoms): 183 to 281 s each on 16 vCPUs (AMD EPYC, Intel Xeon).", "a crystal's HSE06 single point in VASP, after one in r²SCAN+rVV10, 3 runs (12 to 24 atoms): 929 to 4,930 s each on 32 vCPUs (AMD EPYC).", "a crystal's single points in VASP, in r²SCAN+rVV10, r²SCAN, PBEsol and the LDA, with Bader's charges by critic2, 2 runs (12 to 24 atoms): 322 to 505 s each on 16 vCPUs (AMD EPYC).", "a crystal's one-shot HSE06 single point in VASP, after one in r²SCAN+rVV10 (12 atoms): 210 s on 8 vCPUs (AMD EPYC).", "a molecule's r²SCAN+rVV10 relaxation in VASP, and its single points in the other functionals (3 atoms): 457 s on 16 vCPUs (AMD EPYC)."]}